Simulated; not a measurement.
{"formula": "Hf4Rh3Zn", "space_group": "I4/mmm", "property": "electric field gradients and quadrupole couplings", "method": {"name": "r²SCAN", "program": "dft", "known_error": "In our tests on 74 crystals, 83 quadrupole couplings of various elements lay typically 10% from the measured ones, and within 25% four times in five, though small ones can be far off."}, "notes": ["The gradients are for atoms at rest. Vzz is the tensor's principal value of largest size. A coupling is the size of eQVzz/h, for the isotope's tabulated quadrupole moment Q (Stone, IAEA, INDC(NDS)-0833, 2021). A site's number counts its element's sites in the structure's order.", "Spin–orbit coupling is left out, which can move the gradients at and beside Hf. In our tests it moved some heavy elements' by next to nothing, and Bi's in Bi₂Se₃ by over half."], "caution": "Some of these results are doubtful; see the notes after them.", "structure": {"cell": {"a": 4.641, "c": 13.076}, "sites": [["Hf", "8g", 0, 0.5, 0.1258], ["Rh", "2a", 0, 0, 0], ["Rh", "4e", 0, 0, 0.27], ["Zn", "2b", 0, 0, 0.5]], "relaxed_in": "r²SCAN", "starting_structure": "a calculated one from the Alexandria database"}, "values": {"sites": {"Hf": {"Vzz_1e21_V_per_m2": -8.03, "asymmetry": 0.37, "isotope": "177Hf", "quadrupole_coupling_size_MHz": 654, "highest_NQR_line_MHz": 138}, "Rh1": {"Vzz_1e21_V_per_m2": 6.21, "asymmetry": 0.0}, "Rh2": {"Vzz_1e21_V_per_m2": -6.96, "asymmetry": 0.0}, "Zn": {"Vzz_1e21_V_per_m2": -2.49, "asymmetry": 0.0, "Vzz_axis": "along c (towards a neighbouring Rh)", "isotope": "67Zn", "quadrupole_coupling_size_MHz": 7.35, "highest_NQR_line_MHz": 2.2}}}, "ground_state": {"method": "r²SCAN", "program": "dft", "energy_above_hull_meV_per_atom": 69, "magnetic_order": "none"}, "notes_on_the_results": {"notes": ["At Hf, Rh1 and Rh2, a coarser mesh of k-points may change the gradient by up to a quarter, or by 0.04 × 10²¹ V/m² where it is small."]}, "run_times": {"this_property": ["r²SCAN single point with electric field gradients (8 atoms, 3,087 k-points): 13 s on 16 vCPUs (AMD EPYC).", "r²SCAN single point with electric field gradients (8 atoms, 1,600 k-points): 72 s on 4 vCPUs (Intel Xeon).", "Together these used 8.3 vCPU-minutes."]}}